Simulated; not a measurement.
{"formula": "Ba2AlSbSe5", "space_group": "Cmc2_1", "property": "point defect", "of": {"defect": "Se vacancy", "site": ["Se", "4a", 0, 0.291, 0.0149]}, "method": {"name": "DD-RSH-CAM supercell at one k-point, with the atoms held where r²SCAN+rVV10 left them after a search in PBEsol, and corrected for its size", "program": "VASP 6.6.1, with our DFT code for the band gap and the permittivities, and pydefect 0.10.1 for the correction", "known_error": "Seven anion vacancies' levels were 0.2 eV from measured ones on average."}, "notes": ["The remaining notes are on the crystal's structure and ground state.", "The gap in r²SCAN+rVV10 is typically 20 to 30% too narrow, by our tests."], "caution": "Some of these results are doubtful; see the notes after them.", "values": {"host_band_gap_eV": 2.16, "stable_charges": [2, 0], "further_charges_may_be_stable": true, "transition_levels": [{"charges": "+2/0", "above_valence_band_eV": 1.42, "below_conduction_band_eV": 0.74}]}, "structure": {"cell": {"a": 4.199, "b": 18.597, "c": 13.451}, "sites": [["Ba", "4a", 0, 0.1157, 0], ["Ba", "4a", 0, 0.1297, 0.3587], ["Al", "4a", 0, 0.4472, 0.2663], ["Sb", "4a", 0, 0.2039, 0.6548], ["Se", "4a", 0, 0.0251, 0.6747], ["Se", "4a", 0, 0.291, 0.0149], ["Se", "4a", 0, 0.3207, 0.3102], ["Se", "4a", 0, 0.3435, 0.6776], ["Se", "4a", 0, 0.494, 0.9211]], "relaxed_in": "r²SCAN+rVV10", "starting_structure": "a calculated one from the Alexandria database"}, "ground_state": {"method": "r²SCAN+rVV10", "program": "our DFT code", "energy_above_hull_meV_per_atom": 13, "magnetic_order": "none"}, "notes_on_the_results": {"notes": ["Charges from +2 to 0 were calculated, in a supercell of 54 atoms whose images lie 11.2 Å apart. There, at one mean-value k-point, away from Γ, VASP relaxed eight defect structures with PBEsol, and then, with r²SCAN+rVV10, the best at each charge that the defect held. A relaxation stops, often at its first step in the second functional, once it is predicted to gain under 4 meV more in the first or 8 meV in the second, and that gain is counted. One that runs out of steps may have up to 50 meV left. The size correction (after Kumagai and Oba) uses a static permittivity of 16 to over 200 by axis. Of three sites it is on the one that is lowest at a charge of +2, by 0.21 and 0.76 eV in PBEsol. Its other charges were started only there, and on another site its levels may differ. Of the five sites that Se has, only three were calculated.", "VASP then ran DD-RSH-CAM on three of the defect's structures and on the perfect cell, with the atoms held. Those are the states that were stable in r²SCAN or might become so, and the hybrid hasn't tested any other charge. The valence-band top is the perfect cell's highest level, moved by r²SCAN's step from its k-point to the true top, and the gap of 2.2 eV is DD-RSH-CAM's by our DFT code. These values leave out spin–orbit coupling, which narrows the ground state's gap by 0.07 eV. DD-RSH-CAM's share of exact exchange falls from 100% at short range to 14% at long range, which is the inverse of the crystal's electronic permittivity, and is half way between at 0.4 Å.", "As the Fermi level rises through the gap, the defect's charge goes from +2 to 0. (+2/0) lies 1.42 eV above the valence-band top and 0.74 eV below the conduction-band bottom. It takes more than one electron at once (negative U), and there the charge +1 lies 0.17 eV higher. No negative state was found to be stable in the gap.", "Counting from the valence-band top, the study from r²SCAN+rVV10's energies, in HSE06's gap of 1.9 eV, has (+2/0) at 1.01 eV. That puts (+2/0) 0.91 eV below HSE06's conduction-band bottom.", "At a charge of +2, its 2 nearest Sb (at first 2.82 Å away) move about 0.05 Å outwards, and its 3 nearest Ba (at first 3.27 to 3.32 Å away) move about 0.05 Å outwards. At a charge of 0, its 2 nearest Sb (at first 2.82 Å away) move about 0.25 Å inwards, and its 3 nearest Ba (at first 3.27 to 3.32 Å away) move by under 0.05 Å on average.", "No run was made at a negative charge, since the search stops where PBEsol shows no level of the defect's own for more electrons, so such a state isn't ruled out."]}, "run_times": {"this_property": ["Our DFT code, r²SCAN DFPT permittivity and Born charges with their ground state (18 atoms, 40 k-points, further k-points of its own for the field's response): 2.3 min on 16 vCPUs (Intel Xeon).", "Our DFT code, RPA@r²SCAN dielectric matrix at one q-point with its ground state (18 atoms, 3 k-points, 2,191 empty bands, 100 eV screening cutoff): 2.2 min on 16 vCPUs (AMD EPYC).", "Our DFT code, DD-RSH-CAM single point (18 atoms, 20 k-points): 5.3 min on 16 vCPUs (Intel Xeon).", "Our DFT code, DD-RSH-CAM's screened stand-in single point with band energies (18 atoms, 20 k-points, bands at 3 k-points): 4.3 min on 16 vCPUs (AMD EPYC).", "Our DFT code, r²SCAN single point, 2 runs (18 atoms): 19 s (20 k-points) and 67 s (80 k-points) on 4 vCPUs (AMD EPYC).", "Our DFT code, r²SCAN single point with band energies (18 atoms, 20 k-points, bands at 54 k-points): 28 s on 16 vCPUs (AMD EPYC).", "Our DFT code, r²SCAN single point with band energies, 2 runs (18 atoms, 20 k-points): 30 s (bands at 10 k-points) and 34 s (bands at 13 k-points) on 4 vCPUs (AMD EPYC).", "Our DFT code, HSE06 single point with band energies (18 atoms, 20 k-points, bands at 3 k-points): 4.2 min on 16 vCPUs (Intel Xeon).", "Our DFT code, r²SCAN single point with band energies (18 atoms, 60 k-points, bands at 4 k-points): 44 s on 4 vCPUs (Intel Xeon).", "Our DFT code, r²SCAN DFPT Γ-point phonons, permittivity and Born charges with their ground state (18 atoms, 40 k-points, further k-points of its own for the field's response): 2.8 min on 16 vCPUs (Intel Xeon).", "Our DFT code, r²SCAN DFPT Γ-point phonons with their ground state (18 atoms, 120 k-points): 4.5 min on 16 vCPUs (Intel Xeon).", "pydefect, finite-size charge corrections, 10 runs: 2 to 4 s each on 4 vCPUs, summing to 30 s.", "Its runs, timed or not, include those on the perfect crystal, and the semilocal search for the defect's structures."]}}